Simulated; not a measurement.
{"material": "amorphous Al₀.₆Ta₀.₄O₁.₆₃N₀.₁₈ on monolayer MoTe₂", "family": "amorphous insulators on monolayer channels", "design": {"channel": "MoTe2", "host": "Al", "guest": "Ta", "share": 0.4, "nitrogen": 0.1}, "what": "one cell of amorphous Al₀.₆Ta₀.₄O₁.₆₃N₀.₁₈", "formula": "Al24Ta16N8O64", "method": "Quenched from the melt with the learned potential PET-MAD, which also gave the vibrations, and relaxed with its cell in r²SCAN (our DFT code). The gap with vibrations is from one snapshot, so its difference from the gap at rest is noisy. A gap is at Γ. It passes over one filled level for every 20 anions, and up to as many empty ones that are spread over fewer than ten atoms. The optical permittivity is from r²SCAN in VASP.", "check_against_measurements": {"summary": "This method failed its check, against 20 barriers for holes by photoemission on MoS₂ and WS₂ of one or more layers. A change of insulator was 1.31 eV off (root mean square), where 0.5 was allowed and predicting no change gives 1.28. The values were 1.0 eV off, and the worst, one each of TiO₂ and ZnO, 2.5 eV. Three changes of channel on silica were 0.95 eV off, against 0.57. Six conduction edges by internal photoemission were from 0.4 eV too low to 1.4 eV too high. These figures are from before hydrogen was tethered to the anions in the melt. The channel's gap, which the barrier for electrons subtracts, is unchecked, as are the density, the permittivity and the bonds.", "properties": {}}, "caveats": ["By our own rule, a cell is partly crystallised if its cations' strongest Bragg peak is over half a perfect crystal's. Glassy ones have 0.15 to 0.4 of it, and some lie between.", "The hybrid's gaps of these glasses can miss those of real films by about 2 eV either way. Silica's is 9.9 eV against a measured 8.9 (Afanas'ev and Stesmans, 2000)."], "quench_ps": 14.1, "partly_crystallised": false, "density_g_cm3": 5.079, "optical_permittivity_zz": 3.269, "gap_ev": {"r2scan": 3.131, "hse06": 4.075, "dielectric_dependent_pbe0": 5.336, "dielectric_dependent_pbe0_with_vibrations": 5.685}, "cations": {"Al": {"anions_around": 4.25, "median_bond_angstrom": 1.792}, "Ta": {"anions_around": 5.438, "median_bond_angstrom": 1.968}}, "largest_force_left_ev_angstrom": 0.037, "structure_from_learned_potential": {"lattice_angstrom": [[11.588, 0.0, 0.0], [0.0, 11.588, 0.0], [0.0, 0.0, 11.588]], "sites_fractional": [["N", 0.6548, 0.4621, 0.0974], ["O", 0.5237, 0.0799, 0.123], ["O", 0.8744, 0.5539, 0.0094], ["Ta", 0.9238, 0.5679, 0.4098], ["Al", 0.6191, 0.728, 0.5639], ["O", 0.0911, 0.0162, 0.6432], ["N", 0.4007, 0.3148, 0.706], ["Al", 0.2195, 0.3699, 0.2425], ["Al", 0.7644, 0.2508, 0.3034], ["O", 0.6194, 0.9384, 0.7232], ["Al", 0.5467, 0.9608, 0.8491], ["O", 0.224, 0.4995, 0.6429], ["O", 0.0848, 0.6283, 0.47], ["Al", 0.923, 0.0286, 0.2496], ["Al", 0.3589, 0.7887, 0.5607], ["Al", 0.4958, 0.9562, 0.2107], ["Ta", 0.8572, 0.7145, 0.7508], ["O", 0.1077, 0.5192, 0.8865], ["Al", 0.4357, 0.3047, 0.5473], ["O", 0.8093, 0.0523, 0.8269], ["O", 0.9152, 0.4675, 0.5367], ["O", 0.2675, 0.2539, 0.3281], ["Ta", 0.1727, 0.0364, 0.0944], ["Ta", 0.2308, 0.539, 0.9948], ["O", 0.8346, 0.3291, 0.181], ["O", 0.0312, 0.8852, 0.4664], ["O", 0.8418, 0.9942, 0.5985], ["Al", 0.6929, 0.2268, 0.5579], ["O", 0.6173, 0.5861, 0.5196], ["O", 0.2504, 0.9313, 0.9979], ["O", 0.6262, 0.3162, 0.3014], ["O", 0.9953, 0.1043, 0.3678], ["O", 0.7324, 0.2061, 0.7053], ["O", 0.6971, 0.7252, 0.7008], ["O", 0.0077, 0.392, 0.0342], ["Ta", 0.9811, 0.0232, 0.5305], ["Ta", 0.7381, 0.814, 0.3187], ["O", 0.7827, 0.3702, 0.9064], ["O", 0.5437, 0.3434, 0.9109], ["O", 0.7916, 0.2563, 0.4512], ["O", 0.5241, 0.5099, 0.3061], ["Al", 0.5793, 0.8269, 0.036], ["O", 0.8434, 0.7033, 0.4269], ["O", 0.7722, 0.4909, 0.3677], ["N", 0.3254, 0.4748, 0.8789], ["O", 0.5397, 0.5756, 0.7886], ["Ta", 0.3442, 0.1787, 0.7978], ["Al", 0.3341, 0.1137, 0.3522], ["O", 0.8515, 0.9756, 0.0532], ["O", 0.6554, 0.7024, 0.9967], ["Ta", 0.4705, 0.4342, 0.8094], ["O", 0.1278, 0.3685, 0.4895], ["O", 0.2108, 0.0883, 0.4586], ["O", 0.9731, 0.7416, 0.6486], ["O", 0.3857, 0.9378, 0.5372], ["Al", 0.7882, 0.2049, 0.854], ["Al", 0.7411, 0.3362, 0.0539], ["N", 0.6462, 0.8952, 0.1976], ["Al", 0.5525, 0.4049, 0.2008], ["O", 0.4606, 0.016, 0.3436], ["N", 0.6889, 0.1915, 0.0044], ["Ta", 0.112, 0.2204, 0.4087], ["O", 0.2298, 0.4983, 0.3173], ["O", 0.3079, 0.0533, 0.7105], ["O", 0.5872, 0.34, 0.541], ["O", 0.86, 0.9114, 0.3215], ["O", 0.8852, 0.8195, 0.8648], ["O", 0.0416, 0.0263, 0.9135], ["O", 0.3472, 0.2004, 0.9637], ["O", 0.484, 0.7475, 0.6367], ["Al", 0.9048, 0.966, 0.9097], ["Al", 0.7249, 0.0398, 0.688], ["Al", 0.9713, 0.3921, 0.1814], ["Ta", 0.7408, 0.5982, 0.0832], ["O", 0.0251, 0.4003, 0.7327], ["O", 0.28, 0.0569, 0.2153], ["Al", 0.0816, 0.7657, 0.5434], ["Ta", 0.1916, 0.412, 0.7716], ["O", 0.0744, 0.3079, 0.2613], ["Al", 0.2368, 0.9868, 0.5922], ["O", 0.7586, 0.6817, 0.2198], ["Al", 0.3514, 0.8219, 0.9941], ["O", 0.2408, 0.4299, 0.1071], ["O", 0.3289, 0.6686, 0.4736], ["O", 0.6375, 0.95, 0.97], ["Al", 0.0708, 0.1731, 0.8999], ["Ta", 0.2505, 0.5294, 0.4714], ["O", 0.1344, 0.182, 0.0402], ["Al", 0.5425, 0.7293, 0.7782], ["O", 0.0102, 0.2087, 0.55], ["N", 0.4733, 0.8189, 0.8895], ["O", 0.2142, 0.8254, 0.5984], ["O", 0.4433, 0.8458, 0.1168], ["O", 0.4184, 0.1705, 0.4821], ["O", 0.9743, 0.5205, 0.2624], ["O", 0.4617, 0.3122, 0.1275], ["Ta", 0.5045, 0.203, 0.016], ["O", 0.0463, 0.9842, 0.1748], ["O", 0.2794, 0.6875, 0.0188], ["O", 0.6379, 0.8235, 0.4496], ["Al", 0.0031, 0.3586, 0.5858], ["Ta", 0.9357, 0.4311, 0.8935], ["Al", 0.4981, 0.0359, 0.4945], ["O", 0.3754, 0.4267, 0.4872], ["O", 0.6284, 0.0872, 0.5515], ["O", 0.9412, 0.2487, 0.8696], ["Ta", 0.7153, 0.0424, 0.1038], ["O", 0.4945, 0.1044, 0.8558], ["N", 0.1857, 0.2482, 0.8064], ["N", 0.7883, 0.1132, 0.2323], ["O", 0.8806, 0.565, 0.7963], ["Ta", 0.6265, 0.4619, 0.421]]}, "structure_after_r2scan": {"lattice_angstrom": [[11.536, -0.174, 0.1], [-0.174, 11.34, 0.03], [0.1, 0.03, 11.698]], "sites_fractional": [["N", 0.6561, 0.468, 0.0949], ["O", 0.5204, 0.0796, 0.1322], ["O", 0.878, 0.5563, 0.9986], ["Ta", 0.9328, 0.5692, 0.401], ["Al", 0.6178, 0.7064, 0.559], ["O", 0.0875, 0.0118, 0.6461], ["N", 0.3861, 0.3306, 0.7103], ["Al", 0.233, 0.3686, 0.2364], ["Al", 0.7738, 0.2561, 0.2917], ["O", 0.6149, 0.9211, 0.7416], ["Al", 0.5332, 0.968, 0.8581], ["O", 0.2203, 0.512, 0.6335], ["O", 0.0933, 0.6302, 0.461], ["Al", 0.9243, 0.0266, 0.2556], ["Al", 0.362, 0.7892, 0.5617], ["Al", 0.4917, 0.9497, 0.216], ["Ta", 0.8577, 0.7103, 0.7403], ["O", 0.1049, 0.5269, 0.8596], ["Al", 0.4317, 0.31, 0.5544], ["O", 0.8065, 0.0507, 0.8312], ["O", 0.9184, 0.4668, 0.529], ["O", 0.2726, 0.2533, 0.3267], ["Ta", 0.1709, 0.0345, 0.1017], ["Ta", 0.2038, 0.5287, 0.9986], ["O", 0.8474, 0.3377, 0.1647], ["O", 0.0377, 0.887, 0.4618], ["O", 0.8403, 0.9844, 0.6051], ["Al", 0.6906, 0.2219, 0.5645], ["O", 0.6401, 0.5635, 0.5209], ["O", 0.2424, 0.9272, 0.0051], ["O", 0.6327, 0.3068, 0.2857], ["O", 0.9969, 0.1046, 0.3683], ["O", 0.7379, 0.2023, 0.7064], ["O", 0.703, 0.7247, 0.6864], ["O", 0.0439, 0.4295, 0.0327], ["Ta", 0.9807, 0.02, 0.5338], ["Ta", 0.7349, 0.8099, 0.319], ["O", 0.7821, 0.3732, 0.9003], ["O", 0.5227, 0.3488, 0.9169], ["O", 0.772, 0.2717, 0.445], ["O", 0.5402, 0.4998, 0.3193], ["Al", 0.5643, 0.8235, 0.0299], ["O", 0.849, 0.7022, 0.4179], ["O", 0.7897, 0.4819, 0.3496], ["N", 0.313, 0.4869, 0.8771], ["O", 0.5411, 0.5926, 0.7971], ["Ta", 0.3399, 0.184, 0.8064], ["Al", 0.3333, 0.1117, 0.3564], ["O", 0.8413, 0.9622, 0.0497], ["O", 0.6542, 0.7085, 0.9937], ["Ta", 0.462, 0.4505, 0.8162], ["O", 0.1303, 0.3686, 0.4886], ["O", 0.2093, 0.0902, 0.4638], ["O", 0.9746, 0.7381, 0.6387], ["O", 0.387, 0.9424, 0.549], ["Al", 0.786, 0.2072, 0.8577], ["Al", 0.7427, 0.3422, 0.0489], ["N", 0.6432, 0.8961, 0.2038], ["Al", 0.5556, 0.4064, 0.2023], ["O", 0.4568, 0.0123, 0.3486], ["N", 0.6843, 0.194, 0.0065], ["Ta", 0.115, 0.2229, 0.405], ["O", 0.2398, 0.4987, 0.3117], ["O", 0.3033, 0.0604, 0.7154], ["O", 0.5847, 0.3312, 0.5497], ["O", 0.8489, 0.9208, 0.3396], ["O", 0.8829, 0.8149, 0.8561], ["O", 0.0382, 0.0265, 0.9168], ["O", 0.3434, 0.1705, 0.9754], ["O", 0.4853, 0.7403, 0.6327], ["Al", 0.9014, 0.9613, 0.9096], ["Al", 0.724, 0.0299, 0.6958], ["Al", 0.9866, 0.4028, 0.1746], ["Ta", 0.7451, 0.6066, 0.0744], ["O", 0.0243, 0.3878, 0.7281], ["O", 0.2743, 0.052, 0.2235], ["Al", 0.0861, 0.7654, 0.5371], ["Ta", 0.1969, 0.4165, 0.7614], ["O", 0.0807, 0.313, 0.2604], ["Al", 0.2356, 0.9877, 0.5981], ["O", 0.7673, 0.686, 0.2111], ["Al", 0.3377, 0.8132, 0.0009], ["O", 0.2601, 0.425, 0.1024], ["O", 0.3383, 0.6784, 0.4619], ["O", 0.623, 0.9568, 0.9761], ["Al", 0.0709, 0.1761, 0.914], ["Ta", 0.2563, 0.5352, 0.4638], ["O", 0.1258, 0.1837, 0.0552], ["Al", 0.5481, 0.7537, 0.7724], ["O", 0.0026, 0.206, 0.5454], ["N", 0.4601, 0.82, 0.8932], ["O", 0.2155, 0.8226, 0.5995], ["O", 0.4355, 0.8389, 0.1203], ["O", 0.4188, 0.1737, 0.4846], ["O", 0.9915, 0.5322, 0.2545], ["O", 0.4575, 0.3122, 0.1348], ["Ta", 0.4996, 0.2025, 0.024], ["O", 0.0407, 0.9734, 0.1768], ["O", 0.2539, 0.6803, 0.0268], ["O", 0.63, 0.8041, 0.4438], ["Al", 0.0026, 0.3584, 0.5826], ["Ta", 0.9426, 0.4374, 0.8863], ["Al", 0.4964, 0.0397, 0.4957], ["O", 0.3746, 0.4292, 0.4879], ["O", 0.6278, 0.0767, 0.5613], ["O", 0.942, 0.255, 0.8931], ["Ta", 0.7144, 0.04, 0.1055], ["O", 0.4989, 0.1168, 0.8489], ["N", 0.1855, 0.2518, 0.8217], ["N", 0.7995, 0.1166, 0.2244], ["O", 0.8786, 0.5556, 0.7837], ["Ta", 0.6492, 0.4389, 0.4198]]}, "run_times": ["r²SCAN and HSE06 on the channel in our DFT code, 2 runs (3 to 12 atoms): 17 to 235 s each on 16 vCPUs (AMD EPYC, Intel Xeon).", "melt, quench and vibrations of the glass with PET-MAD, 6 runs (112 atoms): 1,071 to 1,195 s each on 4 vCPUs (Intel Xeon).", "r²SCAN relaxation of the glass in our DFT code, 6 runs (112 atoms): 168 to 369 s each on 16 vCPUs (AMD EPYC, Intel Xeon).", "levels of the glass in our DFT code, once with HSE06 and twice with dielectric-dependent PBE0, 6 runs (112 atoms): 182 to 324 s each on 16 vCPUs (AMD EPYC).", "melt and quench of the film with PET-MAD, 16 runs (166 atoms): 1,031 to 3,169 s each on 4 vCPUs (AMD EPYC, Intel Xeon).", "relaxation of the sheet on the film with PET-MAD and D3, 16 runs (202 atoms): 475 to 1,408 s each on 4 vCPUs (AMD EPYC, Intel Xeon).", "r²SCAN+rVV10 relaxation of the stack in our DFT code, 16 runs (202 atoms): 98 to 192 s each on 16 vCPUs (AMD EPYC, Intel Xeon)."]}